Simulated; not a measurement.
{"formula": "CsMg2Zn2P3", "space_group": "P-4m2", "property": "orbital make-up of the electronic states", "method": {"name": "r²SCAN, with Löwdin's projections of the states", "program": "our DFT code", "known_error": "In our tests on 61 crystals, our DFT code and VASP agreed within 0.05 eV on a centre and 1 point on a share nine times in ten, but another choice of orbitals often changes a share by 10 to 60% of itself, and typically moves a centre by 0.1 eV, or by 0.3 for an early metal's d and 0.7 for a metal's p."}, "notes": ["Our DFT code projects the states on free atoms' orbitals, made orthogonal by Löwdin's method, and our own script averages over energy, so counts and shares are approximate.", "A shell's centre is the mean energy of the middle 80% of its filled states, over all its element's atoms, and its marks are the means around their 10% and 90% points. Its count includes its share of the bonds, so a formally empty shell has one too.", "In our tests against measurement (in arXiv:1505.05245 and arXiv:2007.11150), r²SCAN put the d states of Zn and Cd 1.6 to 3.2 eV too high.", "Energies are from the valence-band top, and states are counted down to −17 eV. A shell may have gaps between its marks, so its centre is a mean and needn't be a level. Weight in a distant band can pull a mark far out, and the centre too.", "The shares of the highest filled and the lowest empty state are means over any states that are degenerate with them. Those within 0.3 eV can differ, since a flatter band nearby can outweigh that state.", "The empty d shell of Cs isn't projected on, so the other atoms' shares take in part of that weight.", "These states are calculated without spin–orbit coupling, which would split Cs 5p.", "The remaining notes are on the crystal's structure and ground state.", "The gap in r²SCAN is typically 20 to 30% too narrow, by our tests."], "caution": "Some of these results are doubtful; see the notes after them.", "structure": {"cell": {"a": 4.195, "c": 10.509}, "sites": [["Cs", "1a", 0, 0, 0], ["Mg", "2g", 0, 0.5, 0.3537], ["Zn", "2g", 0, 0.5, 0.6595], ["P", "1d", 0, 0, 0.5], ["P", "2f", 0.5, 0.5, 0.2254]], "relaxed_in": "r²SCAN", "starting_structure": "a calculated one from the Open Quantum Materials Database"}, "values": {"filled_shells": {"Cs 5p": {"electrons_per_atom": 6.0, "centre_eV": -8.57, "lower_mark_eV": -9.0, "upper_mark_eV": -8.3}, "Zn 3d": {"electrons_per_atom": 10.0, "centre_eV": -6.89, "lower_mark_eV": -7.0, "upper_mark_eV": -6.6}, "P 3p": {"electrons_per_atom": 4.8, "centre_eV": -2.01, "lower_mark_eV": -4.9, "upper_mark_eV": -0.5}}, "shares_within_0.3_eV_of_the_valence_band_top_percent": {"P 3p": 93, "Zn 3d": 3, "the rest": 4}, "shares_within_0.3_eV_of_the_conduction_band_bottom_percent": {"P 3p": 2, "the rest": 97}, "shares_of_the_highest_filled_state_percent": {"P 3p": 93, "Zn 3d": 3, "the rest": 4}, "shares_of_the_lowest_empty_state_percent": {"the rest": 100}}, "ground_state": {"method": "r²SCAN", "program": "our DFT code", "energy_above_hull_meV_per_atom": 6, "magnetic_order": "none"}, "notes_on_the_results": {"notes": ["The highest energy at which Cs 5p holds most of the states is −8.23 eV, and the next band begins 1.10 eV above that.", "The rest of the states lies in shells that aren't named, such as most elements' outer s, or in no orbital, as between the atoms. At the conduction-band bottom it is so large that the named shells are a poor description. Most metals' empty p shells aren't projected on, so their neighbours' counts and shares take in part of that weight.", "The remaining notes are on the crystal's structure and ground state.", "The crystal lies 6 meV per atom above another structure of this formula, one from OQMD in space group Pmmm."]}, "run_times": {"this_property": ["Our DFT code, r²SCAN single point with density of states (8 atoms, 108 k-points, 1,014-point k-mesh for the density of states): 8 s on 16 vCPUs (AMD EPYC)."]}}